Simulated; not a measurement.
{"formula": "SrCo2Ga2B", "space_group": "P4/mmm", "property": "magnetic ground state among collinear orders", "method": {"name": "r²SCAN", "program": "dft", "known_error": "On metals of V to Ni other than oxides and halides in our tests, it told rightly whether a magnet has a net moment or is an antiferromagnet in 82 of 96, made strong magnets' net moments 14% too large on average, and gave moments to 13 of 22 that have no magnetic order. Its competing phases and elements may have used any of our builds. Put on one zero, their energies agreed within 0.13 meV per atom in nine of ten, but about one magnetic run in fifty ended in another state."}, "notes": ["The moments are spins alone, and a site's is that within a sphere whose radius is about 0.4 of its atom's shortest bond.", "r²SCAN puts the magnetic metals Cr, Fe and Co too low in energy beside many of their compounds, so one that has been made can seem unstable, most of all where that element is among its competing phases.", "Plain r²SCAN's moments in the antiferromagnetic metals that we tested were about right where the measured ones are large, but 1 to 2 μB too high where those are about 2 μB or less. Plain r²SCAN also gives moments, small or large, to many metals that have no magnetic order."], "caution": "Some of these results are doubtful; see the notes after them.", "structure": {"cell": {"a": 3.964, "c": 5.797}, "sites": [["Sr", "1a", 0, 0, 0], ["Co", "2e", 0, 0.5, 0.5], ["Ga", "2h", 0.5, 0.5, 0.2531], ["B", "1b", 0, 0, 0.5]], "relaxed_in": "r²SCAN", "starting_structure": "a calculated one from the Alexandria database"}, "values": {"magnetic_order": "antiferromagnetic", "kind_of_order_is_decided_in_this_method": true, "net_moment_μB_per_formula_unit": 0.0, "site_moments_μB": {"Co": [0.72, -0.72], "B": [0.04, -0.04]}, "list_of_orders": [{"order": "the ground state's order (spins opposed in none of the Co–Co pairs at 2.80 Å and all at 5.80 Å)", "energy_meV_per_magnetic_atom": -5.3}, {"order": "spins opposed in none of the Co–Co pairs at 2.80 Å and half at 5.80 Å", "energy_meV_per_magnetic_atom": -3.3}, {"order": "parallel spins", "energy_meV_per_magnetic_atom": 0}, {"order": "spins opposed in half of the Co–Co pairs at 2.80 Å and none at 5.80 Å", "energy_meV_per_magnetic_atom": 17.2}, {"order": "spins opposed in all of the Co–Co pairs at 2.80 Å and none at 5.80 Å", "energy_meV_per_magnetic_atom": 75}]}, "ground_state": {"method": "r²SCAN", "program": "dft", "energy_above_hull_meV_per_atom": 116}, "notes_on_the_results": {"notes": ["By their coarse meshes of k-points, the list's energies can be several meV off.", "Spins are parallel out to 5.61 Å, and opposed in all of the Co–Co pairs at 5.80 Å and in none at 6.27 Å. The spins form alternating (001) layers, 5.8 Å apart.", "This is the lowest state found from 11 collinear starts. The list's distances and energies, per Co, are from rougher runs with fewer k-points, on the structure relaxed from parallel spins. With the full k-points, and relaxed only where that promised a gain, this state lies 6.5 meV per Co below parallel spins. Relaxing this order promised next to no gain, so its structure is the one to which the parallel start relaxed. The list leaves out further states, from +22 up."]}}